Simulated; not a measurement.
{"formula": "SrPdPtIn5", "space_group": "Imm2", "property": "relaxed structure and formation energy", "method": {"name": "r²SCAN", "program": "dft", "known_error": "On alloys and other crystals with few anions or none in our tests, it missed measured formation enthalpies by 0.05 eV per atom and volumes by 1.5% on average. Its competing phases and elements may have used any of our builds. Put on one zero, their energies agreed within 0.13 meV per atom in nine of ten, but about one magnetic run in fifty ended in another state."}, "notes": ["A learned potential took the relaxation's first steps, and DFT finished it. No distortion of lower symmetry was looked for, except any that an order of spins or orbitals brings, so the crystal may be unstable against one.", "The values with spin–orbit coupling rest on a further run, with no atom moved. All the others leave it out.", "The hull is built from a list of measured and predicted phases of these elements, in the same method. Most of those were relaxed by a learned potential and then loosely by DFT, which in a few left the potential's cell as it was.", "In our tests the cohesive energies of 22 transition metals missed by 0.4 eV per atom on average, and a compound carries its elements' errors in proportion.", "The states at the Fermi level are averaged over about 0.1 eV.", "A label such as In1 counts that element's sites, in the structure's order.", "The formation energy is relative to fcc Sr (ferromagnetic in r²SCAN, unlike the real metal; the moments lower that metal by about 8 meV per Sr atom), fcc Pd (ferromagnetic in r²SCAN, unlike the real metal; the moments lower that metal by about 10 meV per Pd atom), fcc Pt and tetragonal In.", "Our list of phases has no other structure of this formula, so none was compared."], "structure": {"cell": {"a": 4.363, "b": 8.051, "c": 10.76}, "sites": [["Sr", "2a", 0, 0, 0], ["Pd", "2b", 0, 0.5, 0.2386], ["Pt", "2b", 0, 0.5, 0.7499], ["In", "2b", 0, 0.5, 0.9955], ["In", "4d", 0, 0.1941, 0.647], ["In", "4d", 0, 0.1955, 0.3413]], "relaxed_in": "r²SCAN", "before_relaxation": {"source": "a calculated one from the Open Quantum Materials Database", "space_group": "Imm2", "cell": {"a": 4.378, "b": 8.161, "c": 10.826}, "sites": [["Sr", "2a", 0, 0, 0], ["Pd", "2b", 0, 0.5, 0.2433], ["Pt", "2b", 0, 0.5, 0.7505], ["In", "2b", 0, 0.5, 0.9981], ["In", "4d", 0, 0.1953, 0.6477], ["In", "4d", 0, 0.1956, 0.3448]]}}, "values": {"formation_energy_eV_per_atom": -0.594, "energy_above_hull_meV_per_atom": 26, "cohesive_energy_eV_per_atom": 3.54, "band_gap_eV": 0.0, "states_at_fermi_level_per_eV_per_atom": 0.28, "unenhanced_sommerfeld_coefficient_mJ_per_K2_per_mol_of_atoms": 0.66, "density_g_per_cm3": 8.46, "volume_Å3_per_atom": 23.62, "magnetic_order": "none", "formation_energy_with_spin_orbit_eV_per_atom": -0.587, "band_gap_with_spin_orbit_eV": 0.0, "states_at_fermi_level_with_spin_orbit_per_eV_per_atom": 0.28, "dimensions_of_bonding": 3, "is_polar": true, "nearest_neighbours_Å": {"Pd–In": 2.62, "Pt–In": 2.64, "Sr–Pt": 3.46}, "neighbours": {"Sr": "2 Pt at 3.46 Å, 2 Pd at 3.56 Å and 14 In at 3.65 to 4.11 Å", "Pd": "7 In (1 at 2.62, 2 at 2.69 and 4 at 2.86 Å) and 2 Sr at 3.56 Å", "Pt": "7 In (1 at 2.64, 2 at 2.70 and 4 at 2.86 Å) and 2 Sr at 3.46 Å", "In1": "1 Pd at 2.62 Å, 1 Pt at 2.64 Å (Pd–In–Pt 180°), 8 In (4 at 3.14 and 4 at 3.16 Å) and 2 Sr at 4.03 Å", "In2": "1 Pt at 2.70 Å, 2 Pd at 2.86 Å, 6 In at 3.13 to 3.29 Å and 2 Sr at 3.65 Å", "In3": "1 Pd at 2.69 Å, 2 Pt at 2.86 Å, 6 In (3 at 3.15, 2 at 3.16 and 1 at 3.29 Å) and 3 Sr (2 at 3.70 and 1 at 4.00 Å)"}, "lowest_mixture_of_other_formulas": [{"formula": "SrPtIn4", "space_group": "Cmcm", "share_of_atoms": 0.562, "formation_energy_eV_per_atom": -0.616, "structure_is_from": "the Materials Project"}, {"formula": "Pd2In3", "space_group": "P-3m1", "share_of_atoms": 0.312, "formation_energy_eV_per_atom": -0.556, "structure_is_from": "the Materials Project"}, {"formula": "SrPtIn2", "space_group": "Cmcm", "share_of_atoms": 0.125, "formation_energy_eV_per_atom": -0.8, "structure_is_from": "the Materials Project"}], "energy_above_that_mixture_meV_per_atom": 26}, "notes_on_the_results": {"notes": ["No moments survive from a start with parallel spins."]}, "run_times": {"relaxation_and_ground_state": ["The learned potential PET-MAD, first guess at the structure, which DFT may not use (8 atoms): 17 s on 4 vCPUs (AMD EPYC).", "r²SCAN single point, 4 runs (8 atoms): from 12 s (192 k-points, light settings) to 37 s (540 k-points) on 4 vCPUs (AMD EPYC), summing to 87 s.", "r²SCAN relaxation (8 atoms, 288 k-points, 5 steps): 17 s on 16 vCPUs (AMD EPYC).", "r²SCAN single point with band energies (8 atoms, 288 k-points, bands at 193 k-points): 21 s on 16 vCPUs (AMD EPYC).", "r²SCAN single point with density of states (8 atoms, 135 k-points, 1,080-point k-mesh for the density of states): 16 s on 16 vCPUs (AMD EPYC).", "r²SCAN+SOC single point with density of states (8 atoms, 135 k-points, 1,080-point k-mesh for the density of states): 43 s on 16 vCPUs (AMD EPYC).", "Together these used 33 vCPU-minutes."]}}